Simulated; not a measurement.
{"material": "amorphous SiO₂/largely crystalline HfO₂ with an oxide layer of 75% Zr and 25% Gd", "family": "dipole layers between amorphous silica and largely crystalline hafnia", "design": {"dopant": "Gd", "codopant": "Zr", "share": 75}, "added_cations_1e14_per_cm2": {"Gd": 1.81, "Zr": 5.44}, "method": "Learned potentials made this structure. NEP89 quenched the two films, and PET-MAD relaxed them, and then, with every mass set to 25 u, melted the middle of the stack at 5000 K, held it at 3200 K for 4.5 ps, cooled it to 1400 K in 9 ps and then to 100 K, and relaxed it. r²SCAN in VASP at 420 eV (PAW, Γ point, dipole correction) then relaxed it for up to 12 steps, towards 0.12 eV/Å. Atoms tagged 0 stayed where the potentials put them, and those tagged 2 moved as one body. A threshold shift is the vacuum step of a blank, which is the same stack with a layer of HfO₂, less this stack's. The learned potential is poor for open 4f shells, so it melted Y in place of Gd, and only the DFT relaxation tells the two apart. There Gd is trivalent, with its 4f electrons held in the core, so their levels are left out of the gap. Our DFT code has no PAW file of Eu, Gd or Yb with 4f in the core, so VASP calculated these cells. The undoped ones are our DFT code's.", "check_against_measurements": "This method missed its check: for six elements, differences between mean shifts were 0.32 V off, where 0.25 was allowed and predicting no change gives 0.44. That supports a large change's direction, and not its size. The other quantities are unchecked. Measured with Gd alone, in other stacks: about −0.35 V from a cap of unknown dose, though +0.11 V without the gate's silicon overlayer (Caraveo-Frescas et al., Applied Physics Letters, 2012). No measured shift was compared for Zr.", "limits": "There is no silicon channel, gate metal or fixed charge, and the layer was put at the interface by hand. The potentials have no explicit long-range electrostatics. PET-MAD's energies favour large dipoles more than r²SCAN's do, so it probably exaggerates differences between layers. The slab's free faces can set its gap. The melt's height is fixed by an assumed volume for each oxide, which the added thickness mostly repeats.", "note": "This is one small glass. Its step scatters from glass to glass by 0.6 to 1.2 V, depending on the layer, so only the mean of many is a prediction. A state's shares are of its weight inside VASP's PAW spheres, and another division would give other shares.", "zero_of_the_shifts": "The blank only adds HfO₂ to HfO₂, which should shift nothing, yet its vacuum step lies 0.26 ± 0.05 V from that of the stack with no layer, for an unknown cause. So the zero of these shifts is unsure by about that much, and those from the blank were mostly more negative than the measured ones. This layer's mean shift is negative from the blank and positive from the stack with no layer, so the calculation doesn't show which way it moves a threshold.", "threshold_shift_of_all_cells_V": {"mean": -0.094, "standard_error": 0.072, "cells": 128, "mean_from_the_stack_with_no_layer": 0.171}, "r2SCAN": {"vacuum_step_hafnia_less_silica_eV": -1.062, "slab_gap_eV": 3.904, "highest_filled_state_shares": {"Si": 0.0, "O": 0.94, "Hf": 0.03, "Zr": 0.03, "Gd": 0.0}, "lowest_empty_state_shares": {"Si": 0.0, "O": 0.14, "Hf": 0.86, "Zr": 0.0, "Gd": 0.0}, "threshold_shift_V": -0.446, "largest_force_left_eV_per_angstrom": 0.092, "dopants": {"Gd": {"effective_coordination_number": 4.34, "oxygen_bond_angstrom": 2.278, "share_of_its_oxygens_on_Si": 0.67, "share_of_its_oxygens_on_Hf": 0.33}, "Zr": {"effective_coordination_number": 4.94, "oxygen_bond_angstrom": 2.05, "share_of_its_oxygens_on_Si": 0.23, "share_of_its_oxygens_on_Hf": 0.73}}, "Si_O_Si_bridges": 43, "oxygens_on_one_Si": 10, "O_O_bonds": 0}, "structure_from_the_learned_potentials": {"cell_angstrom": [10.5, 10.5, 30.0], "elements": "Si O O O O O O Si O Si O O Si O Si Si O O O O O O O Si O Si Si Si O Si O O Si O Si O O O Si Si O O O O O O Si Si O O O O O O Si Si O O O O O Si Si O O O O Si O Si O Si O Hf Hf O Hf Hf Hf O O Hf Hf O O Hf Hf O Hf O O O O O O O Hf O Hf Hf O O O Hf O O O O O O Hf O O Hf O O O Hf O O O Hf O O O Hf O Hf O O O O O O O Hf Hf O Hf Hf O O O O Zr Gd Zr O Zr O O O Zr Gd O O O O O Zr O O O O O Zr O", "tags": "00010101010100010110011010101001110000010110100111100011001011001011111012222121222122121121212221111221221122111111122222211221112121211221211111111111111111111111111", "positions_angstrom": [[4.192, 7.309, 6.61], [10.113, 2.678, 7.286], [5.676, 0.878, 5.488], [5.756, 4.153, 14.356], [7.445, 2.252, 6.993], [5.335, 9.847, 12.734], [2.158, 2.069, 6.764], [4.856, 8.354, 12.356], [2.629, 6.923, 6.382], [0.042, 1.751, 11.835], [1.363, 6.406, 8.71], [2.266, 5.522, 10.938], [7.486, 5.762, 8.944], [6.693, 7.176, 8.831], [5.198, 10.013, 6.307], [8.476, 0.324, 10.174], [8.448, 8.192, 6.743], [7.8, 5.009, 10.403], [3.31, 7.992, 12.679], [10.499, 6.681, 6.342], [5.989, 3.708, 5.62], [3.702, 3.333, 10.486], [0.135, 7.095, 11.094], [3.377, 1.341, 7.56], [8.758, 7.628, 13.119], [1.363, 6.176, 7.082], [8.944, 9.079, 13.979], [5.959, 2.256, 6.37], [6.195, 1.759, 13.217], [1.162, 3.162, 7.446], [6.44, 9.789, 7.328], [9.266, 5.325, 12.556], [0.938, 5.976, 10.185], [9.77, 0.431, 11.205], [8.837, 1.728, 7.59], [5.156, 6.067, 6.25], [8.263, 9.516, 9.146], [6.666, 4.734, 7.99], [5.213, 7.354, 9.448], [2.294, 1.58, 13.808], [4.788, 8.552, 5.704], [4.26, 5.073, 12.438], [4.737, 5.835, 9.946], [4.737, 2.256, 7.47], [7.153, 0.426, 11.105], [1.644, 3.34, 9.001], [6.424, 5.077, 6.396], [6.629, 0.305, 12.642], [8.796, 8.676, 15.521], [3.637, 2.506, 13.479], [9.364, 2.908, 11.651], [8.926, 6.031, 8.26], [8.643, 1.626, 9.198], [3.774, 10.405, 6.976], [5.148, 2.617, 14.128], [9.163, 4.43, 11.146], [4.245, 7.67, 8.207], [7.83, 5.786, 5.895], [5.184, 8.283, 10.749], [1.404, 4.589, 6.759], [0.722, 1.932, 13.327], [10.12, 6.797, 12.62], [8.938, 6.659, 6.75], [8.978, 0.225, 6.978], [10.419, 9.541, 13.595], [2.813, 1.052, 9.057], [10.385, 4.748, 10.178], [2.488, 2.386, 9.964], [1.444, 1.89, 11.052], [3.788, 4.932, 10.938], [7.56, 0.15, 16.855], [8.029, 9.513, 7.536], [7.779, 3.514, 16.273], [9.527, 1.524, 24.086], [4.279, 9.357, 22.985], [0.78, 7.918, 24.509], [6.028, 1.522, 24.086], [9.572, 1.319, 20.489], [9.527, 6.773, 24.085], [2.318, 0.203, 18.314], [2.529, 8.24, 22.692], [7.777, 9.36, 22.988], [2.528, 6.77, 24.082], [2.687, 5.232, 19.401], [0.775, 5.477, 24.451], [0.778, 4.106, 22.983], [9.49, 5.053, 20.218], [7.773, 5.48, 24.458], [2.482, 10.41, 20.291], [0.718, 9.399, 20.925], [7.779, 2.672, 24.512], [4.617, 3.963, 20.772], [6.028, 2.992, 22.696], [4.201, 9.477, 20.962], [7.779, 7.921, 24.512], [4.277, 7.918, 24.511], [7.776, 4.11, 22.986], [1.172, 1.602, 20.423], [5.923, 8.788, 20.122], [5.804, 1.962, 20.215], [7.661, 1.624, 20.741], [2.528, 2.99, 22.691], [4.276, 2.669, 24.51], [2.313, 4.968, 17.378], [7.773, 0.23, 24.46], [9.516, 0.27, 22.501], [9.527, 3.044, 19.352], [3.784, 1.573, 20.469], [0.78, 2.668, 24.51], [2.523, 0.266, 22.5], [2.525, 3.188, 20.243], [7.78, 9.174, 20.892], [6.249, 5.224, 18.342], [5.905, 4.054, 16.642], [2.575, 0.069, 13.379], [2.584, 8.413, 19.308], [6.924, 6.039, 15.949], [0.778, 9.356, 22.984], [9.527, 8.244, 22.697], [6.023, 0.269, 22.5], [0.775, 0.227, 24.453], [4.278, 4.107, 22.983], [2.524, 5.516, 22.499], [5.803, 0.157, 19.262], [2.288, 1.729, 15.405], [6.028, 6.77, 24.085], [6.022, 5.519, 22.499], [6.03, 5.45, 20.328], [9.556, 10.352, 19.165], [0.335, 6.783, 20.325], [4.278, 0.227, 24.456], [5.234, 2.147, 15.714], [6.029, 8.243, 22.697], [2.99, 7.979, 15.29], [9.516, 5.52, 22.5], [9.394, 9.919, 17.055], [9.52, 8.409, 20.092], [9.528, 2.994, 22.697], [2.528, 1.52, 24.083], [2.435, 6.855, 20.459], [4.278, 5.476, 24.455], [0.785, 4.18, 20.928], [7.678, 4.304, 20.896], [4.732, 6.969, 20.469], [9.39, 3.435, 17.353], [3.789, 6.163, 14.192], [5.723, 0.613, 17.215], [0.976, 9.708, 16.306], [2.586, 8.784, 17.194], [2.576, 2.974, 18.271], [9.208, 5.324, 18.188], [3.937, 4.937, 16.209], [7.656, 6.784, 17.735], [7.194, 5.85, 13.873], [7.966, 6.7, 20.026], [10.023, 1.442, 17.032], [6.319, 8.099, 18.33], [5.671, 7.265, 13.313], [0.851, 6.901, 13.623], [1.797, 8.839, 13.957], [5.792, 2.571, 18.266], [9.248, 8.131, 18.108], [1.868, 6.824, 17.324], [0.755, 3.845, 16.694], [4.355, 9.775, 16.86], [1.518, 1.599, 17.123], [7.817, 10.148, 13.524]]}, "structure_after_r2SCAN": {"cell_angstrom": [10.5, 10.5, 30.0], "elements": "Si O O O O O O Si O Si O O Si O Si Si O O O O O O O Si O Si Si Si O Si O O Si O Si O O O Si Si O O O O O O Si Si O O O O O O Si Si O O O O O Si Si O O O O Si O Si O Si O Hf Hf O Hf Hf Hf O O Hf Hf O O Hf Hf O Hf O O O O O O O Hf O Hf Hf O O O Hf O O O O O O Hf O O Hf O O O Hf O O O Hf O O O Hf O Hf O O O O O O O Hf Hf O Hf Hf O O O O Zr Gd Zr O Zr O O O Zr Gd O O O O O Zr O O O O O Zr O", "tags": "00010101010100010110011010101001110000010110100111100011001011001011111012222121222122121121212221111221221122111111122222211221112121211221211111111111111111111111111", "positions_angstrom": [[4.192, 7.309, 6.61], [10.113, 2.678, 7.286], [5.676, 0.878, 5.488], [5.567, 4.15, 14.389], [7.445, 2.252, 6.993], [5.287, 9.855, 12.725], [2.158, 2.069, 6.764], [4.863, 8.36, 12.296], [2.629, 6.923, 6.382], [-0.029, 1.744, 11.812], [1.363, 6.406, 8.71], [2.221, 5.535, 10.947], [7.486, 5.762, 8.944], [6.693, 7.176, 8.831], [5.198, 10.013, 6.307], [8.426, 0.33, 10.174], [8.448, 8.192, 6.743], [7.769, 5.003, 10.388], [3.297, 7.979, 12.428], [10.499, 6.681, 6.342], [5.989, 3.708, 5.62], [3.661, 3.341, 10.513], [0.046, 7.095, 11.064], [3.377, 1.341, 7.56], [8.711, 7.627, 13.142], [1.363, 6.176, 7.082], [8.882, 9.109, 13.964], [5.959, 2.256, 6.37], [6.05, 1.773, 13.211], [1.162, 3.162, 7.446], [6.44, 9.789, 7.328], [9.196, 5.307, 12.539], [0.897, 5.977, 10.182], [9.717, 0.407, 11.201], [8.837, 1.728, 7.59], [5.156, 6.067, 6.25], [8.263, 9.516, 9.146], [6.666, 4.734, 7.99], [5.213, 7.354, 9.448], [2.156, 1.586, 13.815], [4.788, 8.552, 5.704], [4.21, 5.093, 12.461], [4.705, 5.857, 9.977], [4.737, 2.256, 7.47], [7.086, 0.486, 11.077], [1.644, 3.34, 9.001], [6.424, 5.077, 6.396], [6.558, 0.342, 12.619], [8.669, 8.81, 15.513], [3.468, 2.555, 13.515], [9.288, 2.888, 11.616], [8.926, 6.031, 8.26], [8.643, 1.626, 9.198], [3.774, 10.405, 6.976], [4.991, 2.62, 14.13], [9.119, 4.415, 11.134], [4.245, 7.67, 8.207], [7.83, 5.786, 5.895], [5.277, 8.322, 10.713], [1.404, 4.589, 6.759], [0.603, 1.952, 13.31], [10.032, 6.768, 12.6], [8.938, 6.659, 6.75], [8.978, 0.225, 6.978], [10.378, 9.524, 13.582], [2.813, 1.052, 9.057], [10.359, 4.732, 10.184], [2.462, 2.377, 9.98], [1.371, 1.88, 11.023], [3.744, 4.945, 10.96], [7.236, 0.221, 16.852], [8.029, 9.513, 7.536], [7.528, 3.645, 16.207], [9.185, 1.608, 23.993], [3.937, 9.442, 22.892], [0.438, 8.003, 24.416], [5.686, 1.607, 23.993], [9.226, 1.478, 20.432], [9.185, 6.858, 23.992], [2.405, 0.35, 18.25], [2.187, 8.325, 22.599], [7.435, 9.445, 22.895], [2.186, 6.855, 23.989], [2.314, 5.339, 19.335], [0.433, 5.562, 24.358], [0.436, 4.191, 22.89], [9.161, 5.148, 20.15], [7.431, 5.564, 24.365], [2.179, 10.499, 20.198], [0.433, 9.454, 20.851], [7.437, 2.757, 24.419], [4.289, 4.069, 20.682], [5.686, 3.077, 22.604], [3.836, 9.525, 20.888], [7.437, 8.006, 24.419], [3.935, 8.003, 24.418], [7.434, 4.194, 22.893], [0.859, 1.66, 20.215], [5.58, 8.865, 20.086], [5.461, 2.036, 20.182], [7.324, 1.7, 20.695], [2.186, 3.075, 22.598], [3.934, 2.754, 24.417], [2.065, 5.01, 17.317], [7.431, 0.315, 24.368], [9.174, 0.356, 22.408], [9.187, 3.168, 19.295], [3.458, 1.676, 20.481], [0.438, 2.753, 24.417], [2.181, 0.351, 22.407], [2.196, 3.275, 20.175], [7.432, 9.227, 20.83], [5.974, 5.271, 18.3], [5.642, 4.052, 16.664], [2.492, 0.137, 13.236], [2.224, 8.478, 19.185], [6.643, 6.164, 15.913], [0.436, 9.441, 22.891], [9.185, 8.329, 22.604], [5.681, 0.354, 22.407], [0.433, 0.312, 24.36], [3.936, 4.192, 22.89], [2.182, 5.6, 22.406], [5.451, 0.224, 19.255], [2.08, 1.632, 15.416], [5.686, 6.855, 23.992], [5.68, 5.604, 22.406], [5.71, 5.538, 20.265], [9.218, 10.454, 19.195], [0.008, 6.859, 20.265], [3.936, 0.312, 24.363], [5.024, 2.137, 15.705], [5.687, 8.328, 22.604], [2.728, 8.162, 15.082], [9.174, 5.604, 22.406], [9.081, 10.038, 17.106], [9.198, 8.496, 20.079], [9.186, 3.079, 22.604], [2.186, 1.606, 23.99], [2.108, 6.964, 20.392], [3.936, 5.561, 24.362], [0.448, 4.235, 20.856], [7.341, 4.385, 20.829], [4.389, 7.038, 20.404], [9.152, 3.547, 17.273], [3.643, 6.179, 14.231], [5.386, 0.609, 17.199], [0.644, 9.932, 16.65], [2.338, 8.867, 17.094], [2.286, 3.058, 18.222], [8.931, 5.43, 18.129], [3.725, 4.918, 16.198], [7.36, 6.863, 17.709], [7.054, 5.798, 13.885], [7.668, 6.757, 19.985], [9.723, 1.558, 17.071], [5.99, 8.137, 18.332], [5.582, 7.287, 13.312], [0.821, 6.825, 13.53], [1.778, 8.817, 13.541], [5.478, 2.627, 18.238], [8.904, 8.241, 18.115], [1.746, 6.879, 17.091], [0.502, 3.956, 16.594], [4.165, 9.672, 16.722], [1.256, 1.574, 17.14], [7.79, 10.193, 13.444]]}, "run_times": ["melt and quench of 2 cells with the learned potential PET-MAD, 64 runs (167 atoms): 2,199 to 8,080 s each on 4 vCPUs (AMD EPYC, Intel Xeon).", "r²SCAN relaxation in VASP, 128 runs (167 atoms): 835 to 5,429 s each on 16 vCPUs (AMD EPYC, Intel Xeon).", "HSE06 single point in VASP, 4 runs (167 atoms): 1,705 to 3,071 s each on 16 vCPUs (AMD EPYC, Intel Xeon)."]}